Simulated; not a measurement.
{"formula": "ZrH2Po", "space_group": "R3m", "property": "refractive index and optical absorption", "method": {"name": "r²SCAN by independent particles, moved to HSE06's gap, without excitons, local fields, phonons or spin–orbit coupling", "program": "dft", "known_error": "In our test on PbTe, whose gap spin–orbit coupling nearly closes, this method falsely made it a solar cell of 28% efficiency."}, "notes": ["Coordinates of k are in the reciprocal axes of the conventional cell.", "The remaining notes are on the crystal's structure and ground state.", "Nearly all the compounds of Po from which the hull is built are copies of like elements' compounds, so a missing competing phase is likelier than usual.", "The ground state's two gaps alone don't show whether spin–orbit coupling has inverted the bands.", "Without spin–orbit coupling, the gap in r²SCAN of a compound of Pb, Bi or Po can be far wider than the real one, as it is in PbTe and Bi₂Te₃.", "With spin–orbit coupling a gap in r²SCAN is usually too narrow, unless the bands are inverted, so it needn't be nearer the real one than the gap without."], "caution": "Some of these results are doubtful; see the notes after them.", "structure": {"cell": {"a": 3.648, "c": 15.74}, "sites": [["Zr", "3a", 0, 0, 0], ["H", "3a", 0, 0, 0.3201], ["H", "3a", 0, 0, 0.6234], ["Po", "3a", 0, 0, 0.8006]], "relaxed_in": "r²SCAN", "starting_structure": "a guess, made by putting other elements into another crystal's structure, with its cell estimated from like compounds, by learned potentials and a fit to DFT's volumes"}, "values": {"refractive_index_at_long_wavelengths": 4.51, "electronic_permittivity": 20.4, "refractive_index_at_589_nm": 3.21, "refractive_index_at_589_nm_by_polarisation": {"across c": 2.78, "along c": 4.23}, "birefringence_at_long_wavelengths": 0.834, "birefringence_at_589_nm": 1.449, "abbe_number": null, "onset_of_direct_absorption_at_1_per_μm_eV": 1.03, "onset_above_band_gap_eV": 0.59, "onset_of_direct_absorption_at_10_per_μm_eV": 1.07, "direct_absorption_at_589_nm_per_μm": 34, "efficiency_of_an_ideal_solar_cell_0.5_μm_thick_by_direct_absorption_percent": 7.8}, "ground_state": {"method": "r²SCAN", "program": "dft", "energy_above_hull_meV_per_atom": 6, "magnetic_order": "none"}, "notes_on_the_results": {"notes": ["Spin–orbit coupling takes much of HSE06's least direct gap, so this spectrum, which lacks it, may be far from the real one.", "Every transition is moved up by 0.24 eV, which makes the least direct gap 1.03 eV, as in HSE06. The band gap in HSE06 is 0.44 eV, and without phonons nothing is absorbed between the two.", "The transition across r²SCAN's least direct gap, at a point near k = (0.07, 0, 0.38), is allowed: its Kane energy 2|p|²/m is 1.68 eV, as a mean over polarisations (2.5 across c and 0.00 along c).", "The polarisations' onsets lie close together: their spread, from where one reaches 1 per μm to where all do, is 0.04 eV.", "Up to 8 eV, the mean ε₂, smoothed by 0.1 eV, has peaks of 23 at 1.3 eV and 17 at 3.3 eV.", "Light of 589 nm lies above the direct gap, so the index there is the real part of a complex one, which we haven't tested and which can change fast with the wavelength. The mean index rises by 0.3999 from 656 to 486 nm, for an Abbe number of 5.5, which doesn't count, since the crystal absorbs at or near those wavelengths.", "Sunlight (AM1.5G) offers 66.8 mA/cm² above the band gap of 0.44 eV, of which a film 500 nm thick on a mirror, with no reflection at its front, absorbs 46.8 by direct transitions. With only the radiative loss of a perfect absorber with that gap, a film's efficiency would be 7.8%. With so indirect a gap a real film also absorbs with a phonon's help, as silicon does, and could be far more efficient.", "Spin–orbit coupling, which is left out, narrows the least direct gap by 0.45 eV, and may move the onsets by as much. A solar cell's efficiency could be far from this one.", "Spin–orbit coupling may invert these bands, which would make this spectrum's edge false.", "The onsets share the error of HSE06's gap. In our tests on 27 semiconductors to which it gave under 1 eV, HSE06 missed the measured gap by 0.2 eV on average."]}, "run_times": {"this_property": ["HSE06 single point with band energies (4 atoms, 256 k-points, bands at 4 k-points): 30 s on 16 vCPUs (Intel Xeon).", "r²SCAN single point with independent-particle optics, 2 runs (4 atoms, 675 k-points): 16 s (1 k-point for the optics, 12 empty bands) and 1.8 min (19 empty bands, k·p interpolation between the k-points) on 4 vCPUs (Intel Xeon).", "Together these used 16 vCPU-minutes."]}}